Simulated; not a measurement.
{"formula": "Li2CaTa2O7", "space_group": "I4/mmm", "property": "orbital make-up of the electronic states", "method": {"name": "r²SCAN, with Löwdin's projections of the states", "program": "our DFT code", "known_error": "In our tests on 61 crystals, our DFT code and VASP agreed within 0.05 eV on a centre and 1 point on a share nine times in ten, but another choice of orbitals often changes a share by 10 to 60% of itself, and typically moves a centre by 0.1 eV, or by 0.3 for an early metal's d and 0.7 for a metal's p."}, "notes": ["Our DFT code projects the states on free atoms' orbitals, made orthogonal by Löwdin's method, and our own script averages over energy, so counts and shares are approximate.", "A shell's centre is the mean energy of the middle 80% of its filled states, over all its element's atoms, and its marks are the means around their 10% and 90% points. Its count includes its share of the bonds, so a formally empty shell has one too.", "What a shell has below the lowest energy that is counted, as in the 2s bands of N, O and F, is left out, so its count can be short.", "Energies are from the valence-band top, and states are counted down to −12 eV. A shell may have gaps between its marks, so its centre is a mean and needn't be a level. Weight in a distant band can pull a mark far out, and the centre too.", "The shares of the highest filled and the lowest empty state are means over any states that are degenerate with them. Those within 0.3 eV can differ, since a flatter band nearby can outweigh that state.", "The rest of the states lies in shells that aren't named, such as most elements' outer s, or in no orbital, as between the atoms. Most metals' empty p shells aren't projected on, so their neighbours' counts and shares take in part of that weight.", "The empty d shell of Ca is projected on for the shares, and not for the counts.", "The d shell of Ca is wide enough to take in part of the neighbours' states, so its weight in the filled states can be too high.", "These states are calculated without spin–orbit coupling, which would split Ta 5d.", "The remaining notes are on the crystal's structure and ground state.", "A real form can lie above another if it is made at high pressure or temperature. DFT can also misrank two forms, as r²SCAN puts rutile above anatase, and hcp Co above bcc.", "The gap in r²SCAN is typically 20 to 30% too narrow, by our tests."], "caution": "The crystal's structure or ground state is in some doubt; see the notes after the results.", "structure": {"cell": {"a": 3.922, "c": 18.187}, "sites": [["Li", "4d", 0, 0.5, 0.25], ["Ca", "2a", 0, 0, 0], ["Ta", "4e", 0, 0, 0.387], ["O", "2b", 0, 0, 0.5], ["O", "4e", 0, 0, 0.2835], ["O", "8g", 0, 0.5, 0.1006]], "relaxed_in": "r²SCAN", "starting_structure": "a calculated one from the Materials Project"}, "values": {"filled_shells": {"Ta 5d": {"electrons_per_atom": 2.4, "centre_eV": -4.01, "lower_mark_eV": -5.4, "upper_mark_eV": -2.3}, "O 2p": {"electrons_per_atom": 5.0, "centre_eV": -2.42, "lower_mark_eV": -4.8, "upper_mark_eV": -0.7}}, "shares_within_0.3_eV_of_the_valence_band_top_percent": {"O 2p": 98, "Ca 3d": 1, "the rest": 1}, "shares_within_0.3_eV_of_the_conduction_band_bottom_percent": {"Ta 5d": 94, "O 2p": 3, "Ca 3d": 3, "the rest": 1}, "shares_of_the_highest_filled_state_percent": {"O 2p": 99, "the rest": 1}, "shares_of_the_lowest_empty_state_percent": {"Ta 5d": 96, "Ca 3d": 4}}, "ground_state": {"method": "r²SCAN", "program": "our DFT code", "energy_above_hull_meV_per_atom": 31, "magnetic_order": "none"}, "notes_on_the_results": {"notes": ["The remaining notes are on the crystal's structure and ground state.", "The crystal lies 31 meV per atom above another structure of this formula, one from the Materials Project in space group Pnma."]}, "run_times": {"this_property": ["Our DFT code, r²SCAN single point with density of states, 2 runs (12 atoms, 7×7×7 k-mesh, 15×15×15 k-mesh for the density of states): 14 to 15 s each on 16 vCPUs (AMD EPYC).", "Of these, the runs added for the analysis of the shells (methods run: r²SCAN) used 4.0 vCPU-minutes.", "Of these, the runs added for the analysis of the band edges (methods run: r²SCAN) used 3.7 vCPU-minutes.", "A calculation may also rest on runs that weren't added for it."]}}